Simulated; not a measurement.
{"material": "amorphous Si₆₀B₄₀ oxide", "family": "silicate glasses and oxynitrides", "design": {"base": "Si", "second": "B", "second_percent": 40, "third": null, "third_percent": 0, "fourth": null, "fourth_percent": 0, "nitrogen": 0}, "nominal_atomic_percent": {"B": 14.29, "O": 64.29, "Si": 21.43}, "method": "The learned potential PET-MAD-S 1.6 cooled 6 melts of about 98 atoms (starting temperature 4300 to 4500 K) at 120 K/ps, with its pressure corrected to DFT's, to 45% of their starting temperature, and then to 300 K in a few ps. r²SCAN+rVV10 then relaxed each glass's atoms and volume at 0 K. Springs kept the hot anions from pairing. So fast a quench leaves more disorder than a real glass has, and the composition may really crystallise or unmix. VASP then calculated the cells in r²SCAN+rVV10 at one k-point, without spin. A cell counts as relaxed if no force is over 0.15 eV/Å. A learned potential proposes how the ions follow a strain or a field, and directions in which it slides are pinned. That can leave one cell's modulus a fifth too high. The moduli are Voigt's averages, an upper bound. Neighbours are counted within 1.32 times the cation's usual distance to its three nearest anions, and their means are over the cations. The mean bond length averages each kind of bond's median. The formation energy is from the elements' crystals and molecules, whose runs had their own cutoff and k-meshes, with no correction. The electrons' responses are plain r²SCAN's. The spectrum is of independent electrons on a finer mesh, with the empty bands raised by HSE06's shift. Tauc's line is fitted where α is 30,000 to 200,000 per cm, and no gap is given where it ends well below the cells' lowest transitions. The index is at 633 nm, from ε∞ in a finite field, with that spectrum's dispersion.", "check_against_measurements": {"summary": "Against measurements on dense films and bulk glasses of oxides and oxynitrides, this method's mean error, and its root-mean-square error in a change, were: density 1% low and 5% (45 cases); Young's modulus 18% low and 21% (29 cases); index 1% high and 3% (34 cases); dielectric constant κ 3% low and 37% (76 cases); Tauc gap 13% low and 23% (31 cases, and 1 with no value). Over amorphous materials of all sorts, they were 1% high and 2% for 50 bond lengths, and 1% high and 13% for 53 coordination numbers. No formation energy or thermal conductivity was compared.", "properties": {"density": {"bar": "met", "least_change_taken_as_resolved": "12%"}, "Young's modulus": {"bar": "missed, with an error in a change of 21% (23% among films), against a bar of 11% and 64% for predicting no change", "least_change_taken_as_resolved": "26%"}, "refractive index": {"bar": "missed, with an error in a change of 4.1% among films, against a bar of 3.5% and 19% for predicting no change", "least_change_taken_as_resolved": "7%"}, "dielectric constant κ": {"bar": "missed, with an error in a change of 37% (45% among films), against a bar of 15% and 90% for predicting no change", "least_change_taken_as_resolved": "45%"}, "Tauc gap": {"bar": "missed, with an error in a change of 23%, against a bar of 9% and 39% for predicting no change", "least_change_taken_as_resolved": "26%"}, "mean bond length": {"bar": "missed, with an error in a change of 2.7% among films, against a bar of 2% and 22% for predicting no change", "least_change_taken_as_resolved": "4%"}, "mean coordination number": {"bar": "missed, with an error in a change of 13% (15% among films), against a bar of 10% and 69% for predicting no change", "least_change_taken_as_resolved": "17%"}}}, "density_g_per_cm3": {"mean": 2.104, "standard_error": 0.027, "cells": 6}, "youngs_modulus_gpa": {"mean": 44.176, "standard_error": 0.678, "cells": 5}, "refractive_index": {"mean": 1.466, "standard_error": 0.007, "cells": 4}, "static_dielectric_constant": {"mean": 3.634, "standard_error": 0.064, "cells": 4}, "tauc_gap_ev": {"mean": 8.311, "standard_error": 0.086, "cells": 4}, "mean_coordination": {"mean": 3.595, "standard_error": 0.005, "cells": 6}, "mean_bond_length_angstrom": {"mean": 1.536, "standard_error": 0.001, "cells": 6}, "formation_energy_ev_per_atom": {"mean": -2.801, "standard_error": 0.005, "cells": 6}, "reuss_lower_bound_on_youngs_modulus_gpa": 36.295, "neighbours": {"B": {"O": {"number": 2.988, "median_distance_angstrom": 1.368}}, "O": {"B": {"number": 0.664, "median_distance_angstrom": 1.368}, "Si": {"number": 1.333, "median_distance_angstrom": 1.62}}, "Si": {"O": {"number": 4.0, "median_distance_angstrom": 1.62}}}, "spectrum": {"note": "Near and below the gap it includes the defect states that so fast a quench leaves.", "photon_energy_ev": [7.3, 7.8, 8.3, 8.8, 9.3, 9.8, 10.3, 10.8, 11.3], "epsilon_2": [0.0, 0.005, 0.03, 0.134, 0.48, 1.021, 1.445, 1.574, 1.727]}, "notes_on_the_results": {"remarks": ["Cell 6 gave no elastic constants. They came out unstable, which this method's noise can cause.", "HSE06's highest filled and lowest empty levels at Γ, which may be a defect's, lie 7.49, 7.41, 7.40, 7.38 eV apart in the cells. It puts the six levels on each side of the gap 1.17 eV further apart, on average, than r²SCAN does.", "Tauc's line is fitted to the cells' mean r²SCAN spectrum of independent electrons, raised by that much, where α is 30,000 to 200,000 cm⁻¹. α first reaches 10,000 cm⁻¹ at 8.40 eV and 100,000 cm⁻¹ at 9.25 eV.", "The cells' own indices are 1.457, 1.479, 1.452, 1.477, and those cells' mean density is 2.116 g/cm³."]}, "run_times": ["melt and quench on the learned potential PET-MAD-S 1.6 (with VASP's single points, to correct its pressure), 4 runs (98 atoms): 6,847 to 7,522 s each on 4 vCPUs (AMD EPYC).", "r²SCAN+rVV10 relaxation in VASP, 6 runs (98 atoms): 209 to 613 s each on 16 vCPUs (AMD EPYC, Intel Xeon).", "r²SCAN response to a field in VASP, 4 runs (98 atoms): 693 to 1,427 s each on 16 vCPUs (AMD EPYC, Intel Xeon).", "r²SCAN response to a field in VASP (again, by damped steps, as the Born charges had missed their sum rule), 3 runs (98 atoms): 842 to 2,381 s each on 16 vCPUs (AMD EPYC, Intel Xeon).", "r²SCAN+rVV10 force constants in VASP, 4 runs (98 atoms): 321 to 613 s each on 16 vCPUs (AMD EPYC, Intel Xeon).", "r²SCAN+rVV10 elastic constants in VASP, 5 runs (98 atoms): 634 to 818 s each on 16 vCPUs (AMD EPYC, Intel Xeon).", "HSE06 levels in VASP, 4 runs (98 atoms): 84 to 139 s each on 16 vCPUs (AMD EPYC, Intel Xeon).", "r²SCAN optical spectrum in VASP, 4 runs (98 atoms): 345 to 587 s each on 16 vCPUs (AMD EPYC, Intel Xeon).", "melt and quench on the learned potential PET-MAD-S 1.6, 2 runs (98 atoms): 8,345 to 8,552 s each on 4 vCPUs (AMD EPYC).", "r²SCAN+rVV10 elastic constants in VASP, with no result: 1,055 s on 16 vCPUs (AMD EPYC)."]}